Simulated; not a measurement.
{"formula": "Ti5Sn", "space_group": "P-62m", "property": "magnetic ground state among collinear orders", "method": {"name": "r²SCAN", "program": "dft", "known_error": "On metals with no moment on V to Ni or in an f shell in our tests, it told rightly whether a magnet has a net moment or is an antiferromagnet in 4 of 7, gave moments to 7 of 18 that have no magnetic order, and made weak magnets' moments several times too large. Its competing phases and elements may have used any of our builds. Put on one zero, their energies agreed within 0.13 meV per atom in nine of ten, but about one magnetic run in fifty ended in another state."}, "notes": ["The moments are spins alone, and a site's is that within a sphere whose radius is about 0.4 of its atom's shortest bond.", "A label such as Ti1 counts that element's sites, in the structure's order.", "The values with spin–orbit coupling rest on a further run, with no atom moved and the spins started along c. All the others leave it out."], "caution": "Some of these results are doubtful; see the notes after them.", "values": {"magnetic_order": "ferrimagnetic", "kind_of_order_is_decided_in_this_method": false, "net_moment_μB_per_formula_unit": 0.43, "magnetisation_T": 0.047, "site_moments_μB": {"Ti1": -0.39, "Ti2": 0.36}, "spin_polarisation_at_fermi_level_percent": -17, "with_spin_orbit": {"sizes_of_spin_moments_μB": {"Ti": 0.38}, "net_spin_moment_μB_per_formula_unit": 0.39}, "without_it_on_the_same_k_points": {"sizes_of_spin_moments_μB": {"Ti": 0.38}, "net_spin_moment_μB_per_formula_unit": 0.39}, "list_of_orders": [{"order": "the ground state's order (spins opposed in none of the Ti2–Ti2 pairs at 2.86 Å and all of the Ti1–Ti2 pairs at 2.94 Å)", "energy_meV_per_magnetic_atom": 0}, {"order": "spins opposed in 2/3 of the Ti2–Ti2 pairs at 2.86 Å and 1/3 of the Ti1–Ti2 pairs at 2.94 Å", "energy_meV_per_magnetic_atom": 1.3}, {"order": "no moments", "energy_meV_per_magnetic_atom": 5.3}]}, "structure": {"cell": {"a": 5.09, "c": 4.776}, "sites": [["Ti", "2c", "1/3", "2/3", 0], ["Ti", "3g", 0.3245, 0, 0.5], ["Sn", "1a", 0, 0, 0]], "relaxed_in": "r²SCAN", "starting_structure": "a calculated one from the Open Quantum Materials Database"}, "ground_state": {"method": "r²SCAN", "program": "dft", "energy_above_hull_meV_per_atom": 75}, "notes_on_the_results": {"notes": ["By their coarse meshes of k-points, the list's energies can be several meV off.", "The polarisation is averaged over about 0.1 eV, and is negative since it favours the minority spin.", "Another structure of this formula, one from Alexandria in space group Cmmm, lies 55 meV per atom below the crystal.", "The magnetic order is undecided, since the lowest states are too close to rank with confidence. One of them has opposed spins and no net moment, and the values are for another. Spins are parallel out to 2.86 Å, and opposed in all of the Ti1–Ti2 pairs at 2.94 Å and in none of the Ti2–Ti2 pairs at 2.98 Å. DFT often gives a metal weak moments that the real one lacks, so this one's may not be real.", "This is the lowest state found from ten collinear starts. The list's distances and energies, per Ti, are from rougher runs with fewer k-points, on the structure relaxed from parallel spins. Some spins of a parallel start turned over by themselves, so there is no relaxed parallel state to compare with."]}}